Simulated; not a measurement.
{"formula": "Li2TlGaSe4", "space_group": "I-4", "property": "effective masses", "method": {"name": "r²SCAN+rVV10 without spin–orbit coupling or phonons, as the bare bands' conductivity masses, averaged over each edge's carriers at 300 K", "program": "The DFT code and BoltzTraP2 26.3.1", "known_error": "In our tests against HSE06 with spin–orbit coupling, r²SCAN's mean masses were 8% off for the electrons of 12 semiconductors and 13% off for the holes of nine, which were mostly too light."}, "notes": ["A carrier's mass is the harmonic mean over directions.", "The distance to the next band is the least at one k-point, among the states within 0.1 eV of the edge.", "Spin–orbit coupling on its heavy atoms can change the masses markedly.", "The remaining notes are on the crystal's structure and ground state.", "The gap in r²SCAN+rVV10 is typically 20 to 30% too narrow, by our tests.", "With spin–orbit coupling a gap in r²SCAN+rVV10 is usually too narrow, so it needn't be nearer the real one than the gap without."], "values": {"electron_mass_mₑ": 0.3, "electron_masses_by_direction_mₑ": {"in the ab plane": 0.27, "along c": 0.39}, "electron_density_of_states_mass_mₑ": 0.28, "effective_density_of_conduction_states_at_300_K_per_cm3": 3.8e+18, "conduction_bottom_at": "Γ", "distance_to_the_next_conduction_band_eV": 1.81, "hole_mass_mₑ": 0.99, "hole_masses_by_direction_mₑ": {"in the ab plane": 1.0, "along c": 0.94}, "hole_density_of_states_mass_mₑ": 2.0, "effective_density_of_valence_states_at_300_K_per_cm3": 7.3e+19, "valence_top_at": "Γ", "distance_to_the_next_valence_band_eV": 0.0}, "structure": {"cell": {"a": 5.902, "c": 11.414}, "sites": [["Li", "2a", 0, 0, 0], ["Li", "2c", 0, 0.5, 0.25], ["Tl", "2b", 0, 0, 0.5], ["Ga", "2d", 0, 0.5, 0.75], ["Se", "8g", 0.2286, 0.2485, 0.8666]], "relaxed_in": "r²SCAN+rVV10", "starting_structure": "a calculated one from the Open Quantum Materials Database"}, "ground_state": {"method": "r²SCAN+rVV10", "program": "dft", "energy_above_hull_meV_per_atom": 0, "magnetic_order": "none"}, "run_times": {"this_property": ["r²SCAN+rVV10 single point with band energies (8 atoms, 4×4×4 k-mesh, bands at 39 k-points): 24 s on 4 vCPUs (Intel Xeon).", "r²SCAN+rVV10 single point with band energies, 5 runs (8 atoms, 4×4×4 k-mesh): from 13 s (bands at 264 k-points) to 26 s (bands at 320 k-points) on 16 vCPUs (Intel Xeon), summing to 88 s.", "BoltzTraP2, band interpolation and Boltzmann transport (8 atoms, 4 bands, 787 irreducible k-points): 19 s on 4 vCPUs (Intel Xeon).", "Together these used 26 vCPU-minutes."]}}